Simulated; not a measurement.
{"formula": "EuFeOSe", "space_group": "P4/nmm", "property": "magnetic ground state among collinear orders", "method": {"name": "r²SCAN", "program": "dft", "known_error": "On metals of V to Ni other than oxides and halides in our tests, it told rightly whether a magnet has a net moment or is an antiferromagnet in 82 of 96, made strong magnets' net moments 14% too large on average, and gave moments to 13 of 22 that have no magnetic order. Its competing phases and elements may have used any of our builds. Put on one zero, their energies agreed within 0.13 meV per atom in nine of ten, but about one magnetic run in fifty ended in another state."}, "notes": ["The moments are spins alone, and a site's is that within a sphere whose radius is about 0.4 of its atom's shortest bond.", "The polarisation is averaged over about 0.1 eV.", "r²SCAN can make the volume of a compound of divalent Eu 5% too small. It also binds trivalent Eu too weakly, by about 0.6 eV for each Eu atom beyond its usual error, in our test against measurement.", "In square sheets of Fe in tetrahedra, r²SCAN gives moments that are too large, and often a gap. Real crystals with such sheets are mostly metals, with smaller moments or, as in FeSe and LiFeAs, no magnetic order.", "r²SCAN can give a metal moments that are too large, or that the real one lacks, and can choose the wrong order.", "r²SCAN puts the magnetic metals Cr, Fe and Co too low in energy beside many of their compounds, so this crystal's energy above the hull may be too high."], "caution": "Some of these results are doubtful; see the notes after them.", "structure": {"origin_choice": 2, "cell": {"a": 3.928, "c": 9.228}, "sites": [["Eu", "2c", 0.25, 0.25, 0.3746], ["Fe", "2a", 0.75, 0.25, 0], ["O", "2b", 0.75, 0.25, 0.5], ["Se", "2c", 0.25, 0.25, 0.8272]], "relaxed_in": "r²SCAN", "starting_structure": "a guess, made by putting other elements into another crystal's structure, and relaxing or resizing it with learned potentials"}, "values": {"magnetic_order": "ferrimagnetic", "kind_of_order_is_decided_in_this_method": true, "net_moment_μB_per_formula_unit": 3.0, "magnetisation_T": 0.49, "site_moments_μB": {"Eu": 6.18, "Fe": -3.17, "O": -0.1, "Se": -0.13}, "spin_polarisation_at_fermi_level_percent": 100, "whole_band_gap_of_the_insulating_spin_eV": 2.06, "list_of_orders": [{"order": "the ground state's order (spins opposed in none of the Fe–Fe pairs at 2.76 Å, none of the Eu–Eu pairs at 3.61 Å and all of the Eu–Fe pairs at 4.02 Å)", "energy_meV_per_magnetic_atom": -20}, {"order": "spins opposed in none of the Fe–Fe pairs at 2.76 Å, all of the Eu–Eu pairs at 3.61 Å and all of the Eu–Fe pairs at 4.02 Å", "energy_meV_per_magnetic_atom": -14.2}, {"order": "spins opposed in none of the Fe–Fe pairs at 2.76 Å, all of the Eu–Eu pairs at 3.61 Å and half of the Eu–Fe pairs at 4.02 Å", "energy_meV_per_magnetic_atom": -4.8}, {"order": "parallel spins", "energy_meV_per_magnetic_atom": 0}, {"order": "spins opposed in all of the Fe–Fe pairs at 2.76 Å, all of the Eu–Eu pairs at 3.61 Å and half of the Eu–Fe pairs at 4.02 Å", "energy_meV_per_magnetic_atom": 167}]}, "ground_state": {"method": "r²SCAN", "program": "dft", "energy_above_hull_meV_per_atom": 51}, "notes_on_the_results": {"notes": ["By their coarse meshes of k-points, the list's energies can be several meV off.", "Its Eu has a moment of about 6 μB, which marks it as trivalent, or nearly so. The real trivalent ion has no moment in its ground state, since its orbital moment, which is left out here, cancels its spin. r²SCAN also puts its one empty majority-spin 4f level at or just above the Fermi level, which closes any real gap or makes it far too narrow.", "Spins are parallel out to 3.93 Å, and opposed in all of the Eu–Fe pairs at 3.98 Å and in none of the Eu–Eu pairs at 5.56 Å.", "This is the lowest state found from 16 collinear starts. The list's distances and energies, per Eu or Fe atom, are from rougher runs with fewer k-points, on the structure relaxed from parallel spins. With the two compared states relaxed and with the full k-points, this state lies 22 meV per Eu or Fe atom below parallel spins. The list leaves out further states, from +4.4 up.", "It is a half-metal, with its gap in the minority spin. r²SCAN puts europium's filled 4f states too high, which often closes a gap, and then makes its magnetic order and spin polarisation unreliable."]}}